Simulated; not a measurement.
{"film": "amorphous In–Ga–Sn–Zn oxide (In:Ga:Sn:Zn = 2:1:1:2)", "defect": "one added H", "series": "Added H atoms in amorphous In–Ga–Sn–Zn oxide (In:Ga:Sn:Zn = 2:1:1:2), from site to site", "method": "Plane-wave PAW DFT in our DFT code, at the one k-point (¼, ¼, ¼) and at the film's own fixed lattice. r²SCAN found the structures, with the middle of a smooth cutoff at 330 eV in the searches and then at 540 eV. HSE06, DD-PBE0 and HISS are single points at those structures, at 510 eV. DD-PBE0 has 1/ε∞ = 0.259 of exact exchange, by the film's calculated ε∞, and HISS is a double range-separated hybrid. An even number of electrons was relaxed without spin, and then tested for a lower magnetic state in r²SCAN, but in the hybrids only at saddles with a narrow gap. \"HSE06, relaxed\" is no single point, but has each structure converged again in HSE06. At each charge DFT relaxed starting structures about the site, and for a full shell that stayed there a learned potential proposed more. The lowest form at the site was taken, which needn't be the lowest in the cell. Where hops were searched, it then settled, step by step, into any lower minimum that it reaches with its electrons kept, either over less than 0.2 eV or, if that minimum is no hop away, by a way no higher than its lowest hop. Values are for the settled form unless they say otherwise. H was searched throughout one sphere, of radius 3.5 Å about an O, so its forms lie at different places. At +1 it's a hydroxyl. At −1 it was searched as H⁻ on metal, and separately as a hydroxyl beside two electrons that metals trap within 4.2 Å of the H, and a level takes the lower of those in each method unless it says otherwise. That second search mostly began by drawing two metals together as the O between them made way, or by making room for a lone pair on any Sn, Sb or Ge. It had no learned potential, hops or settling, so how fast its form arises is unknown, and charge 0 wasn't started from it. A hop moves an O or H by over 1.5 Å to another site, or changes what an H is bonded to. It keeps any trapped electrons at every minimum and saddle on its way, and in r²SCAN has a barrier back of at least 0.15 eV. Its barrier is r²SCAN's highest saddle over the start, with no zero-point energy or correction for images. Where it has several, those within 0.1 eV of that one were tested too, and some lower ones, as where its prefactor is large. Its rate adds the waiting time over any of them that lengthens the wait by a quarter or more in some method. An untested one may still be the slowest. A rate is along that one way, and counts no time in any minimum but the start. A hop's end may fall further. A single hop may be undone, so these aren't the activation energies of diffusion. Climbing-image nudged elastic bands (NEBs) ran towards the likeliest neighbouring minima. A saddle was sought at each hump, and any that converged was relaxed down both sides, until saddles, or NEBs with no hump, joined the two ends, or a few rounds had run. The lowest hops found are given, with each sort of end in turn. Rates are from harmonic transition-state theory with quantum modes and no thermal expansion, times Skodje and Truhlar's tunnelling factor for a parabolic barrier. A prefactor is one saddle's rate divided by exp(−barrier/kT), so it includes the zero-point energy, which the barrier leaves out. Every method's rate has r²SCAN's prefactor, in which any other mode within 15 cm⁻¹ of zero counts as 15. The modes are the whole cell's, at the lower cutoff. Structures and charges are r²SCAN's. A metal counts as bonded to O and to H within 2.65 and 2.45 Å for In, 2.35 and 2.2 Å for Ga, 2.6 and 2.35 Å for Sn and 2.5 and 2.25 Å for Zn. A bond to O is broken or made if it passes that by 0.15 Å on both sides. Coordinates are in Å from the O, the vacant site, the H or the middle of two H.", "film's_making": "The film is modelled by 6 cubic and periodic cells of 145 atoms, with no surface and no hydrogen of their own. They're fully oxidised (In at +3, Ga at +3, Sn at +4, Zn at +2), so no cation dopes them, and they have no carriers. A learned potential cooled each from a melt, at 30 K/ps from 1,900 to 700 K, at no pressure. Its cations began mixed at random, and cells so small can't show whether they would separate. 1 more of this film's cells was dropped for beginning to crystallise. r²SCAN relaxed the cells to zero pressure, though a cube keeps a shear stress, mostly of 1 to 2 GPa, and aged them: it put a vacancy (neutral, and +2) or a proton at each O, or a hydride beside each metal atom, relaxed, undid that and relaxed again, and kept forms that were over 0.04 eV lower with no O–O or metal–metal bond. A wider search can still find lower ones. A sputtered or ALD film isn't made so, and its structure may differ.", "known_errors": "A random sample of defects was repeated, across some tens of amorphous oxides of In or Sn with various other cations. At the same structures, 55 r²SCAN barriers differed in VASP by 0.04 eV (root mean square; 5% of their mean). Against the RPA at the same structures, 227 barriers differed by 14% of their mean in r²SCAN, 8% in HSE06, 7% in DD-PBE0 and 18% in HISS (root mean squares). On average r²SCAN's were 7% lower, and HISS's 7% higher. The following tests are of the same methods in amorphous In–Ga–Zn oxides, and not in this film. At 34 sites r²SCAN's search was repeated with twice the effort and another seed. Of their 50 lowest barriers, 37 stayed within 0.05 eV. The rest moved by a median of 24%, and three several-fold, mostly as the defect began in another form. At the full cutoff and with opposite finite differences, 12 hops' r²SCAN prefactors moved by 0.08 of a decade (root mean square; 20%), but the harmonic approximation itself wasn't tested. Converged again in cells eight times as large, in r²SCAN at the lower cutoff, 61 barriers moved by 0.10 eV (root mean square; 12% of their mean), and most where the defect rearranges the film widely. Nine more had saddles whose filled level lay over r²SCAN's conduction edge or within 0.3 eV of it, and at least four of those ionised. Even with their electrons kept at the defect, the nine fell by 25% on average (17% in HSE06 at those structures), and two by over 75%. ", "lab_check": "Nothing that this method gives for defects in this film has been checked against measurements. Against six measured amorphous oxides with Sn or Mg, HSE06's gaps were on average 31% too narrow, and HISS's and DD-PBE0's 12 and 15% off (root mean squares). What follows is of the same method in oxides of In, Ga and Zn alone. We found no measurement of single hops in a film, or of H⁻'s, so only H⁺'s long-range diffusion was tested. For H⁺ in crystalline In₂O₃, HSE06's diffusivity at 450 °C was 6 times the measured one, within our bar of 30 times, but its activation energy was 44% (0.21 eV) too high, which misses our bar of 25%. In amorphous InGaZnO₄, HSE06's diffusivity (a geometric mean of eight cells) was off from four measured ones by a factor of 12 (from the logarithms' root mean square), within the bar of 30, being about 12 times too low at 100 °C and 19 times too high at 400. Its activation energy was 54% (0.44 eV) over the slope through those four, which misses the bar of 25%, and the other methods' were 46 to 68% over. The search was widened after the first comparison, in which HSE06 had a factor of 14 and 61%. The four are from one study, by way of a later paper's figure, of films rich in H whose ratio we took to be 1:1:1, and don't lie on one line: deuterium's slope up to 200 °C is 0.89 eV, and H's from 300 °C is 1.29. In crystalline ZnO, where we set no bar as measured slopes disagree, HSE06's diffusivity at 300 °C was about 85 times two measured ones, which traps may lower. Models of films' anneals and transistors' drift that were built on like calculations have missed their tests against measurements.", "cell": {"atoms": "In20 Ga10 Sn10 Zn20 O85", "side_Å": 12.12, "film's_density_g/cm³": 6.36}, "site": "cell 5, site 130, an O that was chosen at random, apart from its cell's others", "charges": [{"charge": "+1", "start": {"hydrogen_is": "a hydroxyl", "hydrogen": [{"nearest_O_Å": 1.002, "next_O_Å": 1.58, "between_those_O_Å": 2.55, "nearest_O's_metals": "Sn at 2.08 Å (6 O), In at 2.13 Å (6 O)", "Bader_charge_e": 0.62}]}, "search": "17 relaxations at neighbouring places, 27 NEBs and 24 saddles", "hops": [{"hop": "the proton moves to another O", "saddles_on_the_way": 2, "at_the_highest": "H turns on its O", "H_moves_Å": [2.99], "film's_change": {"furthest_move": "Zn by 1.13 Å", "move_over_0.5_Å": "1 Zn, 3 O and 1 In", "bonds_broken": "1 In–O and 2 Zn–O", "bonds_made": "2 In–O and 3 Zn–O"}, "saddle": {"its_unstable_mode_moves_most": "H", "hydrogen": [{"nearest_O_Å": 0.965, "next_O_Å": 2.13, "between_those_O_Å": 3.06, "nearest_O's_metals": "In at 2.18 Å (7 O), In at 2.20 Å (6 O), Zn at 2.40 Å (5 O)", "Bader_charge_e": 0.55}], "atoms_within_3.5_Å_of_the_moving_H_xyz": "H 0.00 0.00 0.00; O -0.06 0.96 -0.12; O -0.53 -2.04 0.28; Sn -1.44 -1.27 -1.30; O 1.96 -0.75 -1.03; Zn 1.45 -1.91 0.40; In 0.16 1.57 1.97; O -0.97 -0.28 2.43; Zn 2.27 1.18 -0.69; O -2.66 -0.11 -0.08; In -0.80 2.04 -1.88; O -1.56 0.18 -2.67; O 1.78 2.51 0.82; Ga -2.71 0.10 1.78; Ga -1.14 -2.34 2.06; O 1.39 1.99 -2.36; O -0.11 -2.25 -2.54; O 2.02 0.46 2.77; O -2.16 2.06 1.79", "imaginary_wavenumber_cm⁻¹": 329}, "end": {"hydrogen_is": "a hydroxyl", "hydrogen": [{"nearest_O_Å": 1.0, "next_O_Å": 1.62, "between_those_O_Å": 2.46, "nearest_O's_metals": "Ga at 1.88 Å (5 O), In at 2.14 Å (6 O), Sn at 2.29 Å (6 O)", "Bader_charge_e": 0.61}]}, "end_over_the_start_eV": {"r²SCAN": 0.79, "HSE06": 0.87, "DD-PBE0": 0.88, "HISS": 0.99, "HSE06, relaxed": 0.9}, "barrier_eV": {"r²SCAN": 1.14, "HSE06": 1.14, "DD-PBE0": 1.14, "HISS": 1.18, "HSE06, relaxed": 1.18}, "barrier's_range_across_methods": {"eV": 0.04, "percent_of_their_mean": 4}, "zero-point_change_eV": -0.06, "rates": {"100 °C": {"prefactor_THz": 200.0, "log10_of_the_rate_per_second": {"r²SCAN": -1.1, "HSE06": -1.1, "DD-PBE0": -1.2, "HISS": -1.7, "HSE06, relaxed": -1.6}, "range_in_decades": 0.6, "H's_rate_over_D's": 1.2}, "250 °C": {"prefactor_THz": 190.0, "log10_of_the_rate_per_second": {"r²SCAN": 3.3, "HSE06": 3.3, "DD-PBE0": 3.3, "HISS": 2.9, "HSE06, relaxed": 2.9}, "range_in_decades": 0.4, "H's_rate_over_D's": 1.2}, "400 °C": {"prefactor_THz": 190.0, "log10_of_the_rate_per_second": {"r²SCAN": 5.7, "HSE06": 5.7, "DD-PBE0": 5.7, "HISS": 5.4, "HSE06, relaxed": 5.4}, "range_in_decades": 0.3, "H's_rate_over_D's": 1.2}}}, {"hop": "the proton moves to another O", "saddles_on_the_way": 3, "H_moves_Å": [3.62], "film's_change": {"furthest_move": "In by 0.93 Å", "move_over_0.5_Å": "1 In and 2 O", "bonds_broken": "4 In–O and 1 Zn–O", "bonds_made": "3 In–O"}, "saddle": {"its_unstable_mode_moves_most": "H", "hydrogen": [{"nearest_O_Å": 1.22, "next_O_Å": 1.28, "between_those_O_Å": 2.5, "nearest_O's_metals": "Zn at 1.89 Å (4 O), In at 2.19 Å (6 O), In at 2.41 Å (6 O)", "Bader_charge_e": 0.6}], "atoms_within_3.5_Å_of_the_moving_H_xyz": "H 0.00 0.00 0.00; O -0.96 0.71 -0.25; O 1.08 -0.69 0.10; In 1.55 0.23 -1.71; O -1.07 -1.75 1.18; O -0.86 -1.68 -1.51; Zn -1.43 1.39 1.45; Sn 0.31 -2.62 -0.11; In -2.50 -1.15 -0.18; O 1.78 2.12 -0.80; O -0.39 0.41 2.91; In -2.00 1.35 -2.07; O 0.11 1.57 -2.95", "imaginary_wavenumber_cm⁻¹": 1115}, "end": {"hydrogen_is": "a hydroxyl", "hydrogen": [{"nearest_O_Å": 0.972, "next_O_Å": 1.98, "between_those_O_Å": 2.81, "nearest_O's_metals": "Zn at 1.93 Å (4 O), In at 2.24 Å (6 O), Sn at 2.56 Å (6 O)", "Bader_charge_e": 0.57}]}, "end_over_the_start_eV": {"r²SCAN": 0.58, "HSE06": 0.63, "DD-PBE0": 0.63, "HISS": 0.63, "HSE06, relaxed": 0.66}, "barrier_eV": {"r²SCAN": 1.19, "HSE06": 1.25, "DD-PBE0": 1.26, "HISS": 1.37, "HSE06, relaxed": 1.27}, "barrier's_range_across_methods": {"eV": 0.18, "percent_of_their_mean": 14}, "zero-point_change_eV": -0.13, "other_saddles_that_slow_it": [{"over_r²SCAN's_highest_eV": {"r²SCAN": -0.05, "HSE06": -0.11, "DD-PBE0": -0.12, "HISS": -0.18}, "imaginary_wavenumber_cm⁻¹": 329, "zero-point_change_eV": -0.06, "prefactor_THz": {"100 °C": 200.0, "250 °C": 190.0, "400 °C": 190.0}}], "rates": {"100 °C": {"prefactor_THz": 2200.0, "log10_of_the_rate_per_second": {"r²SCAN": -1.3, "HSE06": -1.7, "DD-PBE0": -1.8, "HISS": -3.1, "HSE06, relaxed": -1.9}, "range_in_decades": 1.9, "H's_rate_over_D's": 2.3}, "250 °C": {"prefactor_THz": 540.0, "log10_of_the_rate_per_second": {"r²SCAN": 3.0, "HSE06": 2.6, "DD-PBE0": 2.5, "HISS": 1.5, "HSE06, relaxed": 2.4}, "range_in_decades": 1.4, "H's_rate_over_D's": 2.0}, "400 °C": {"prefactor_THz": 290.0, "log10_of_the_rate_per_second": {"r²SCAN": 5.3, "HSE06": 5.0, "DD-PBE0": 4.9, "HISS": 4.2, "HSE06, relaxed": 4.9}, "range_in_decades": 1.2, "H's_rate_over_D's": 1.8}}, "notes": ["Its rates, and H's over D's (in r²SCAN), count the other saddle given too, while the barrier and the prefactor beside them are those of r²SCAN's highest alone. A height over it is from single points at both saddles, as the search left them, with spin tested only at a narrow gap. Relaxed HSE06 takes HSE06's."]}, {"hop": "the proton moves to another O", "saddles_on_the_way": 1, "H_moves_Å": [2.9], "film's_change": {"furthest_move": "Zn by 1.06 Å", "move_over_0.5_Å": "1 Zn, 2 O and 1 In", "bonds_broken": "1 In–O and 2 Zn–O", "bonds_made": "2 In–O and 1 Zn–O"}, "saddle": {"its_unstable_mode_moves_most": "H", "hydrogen": [{"nearest_O_Å": 0.959, "next_O_Å": 2.36, "between_those_O_Å": 3.19, "nearest_O's_metals": "Zn at 1.93 Å (4 O), Sn at 2.09 Å (6 O)", "Bader_charge_e": 0.58}], "atoms_within_3.5_Å_of_the_moving_H_xyz": "H 0.00 0.00 0.00; O -0.37 -0.88 -0.01; Zn 0.19 2.24 -0.06; O 1.70 1.38 0.89; Zn -1.32 -1.88 1.33; Sn -0.62 -2.23 -1.60; O -1.12 2.13 -1.50; O -2.83 0.74 0.42; O -0.84 2.67 1.60; O 2.02 -2.30 1.03; In 2.53 -0.37 2.05; O -0.65 -0.89 -3.16; Zn -0.97 1.07 -3.06; O -0.63 -3.37 0.17; O 1.36 -2.74 -1.60; Zn 2.93 -1.73 -0.63", "imaginary_wavenumber_cm⁻¹": 540}, "end": {"hydrogen_is": "a hydroxyl", "hydrogen": [{"nearest_O_Å": 1.031, "next_O_Å": 1.5, "between_those_O_Å": 2.52, "nearest_O's_metals": "Zn at 2.01 Å (4 O), Zn at 2.05 Å (4 O), Sn at 2.22 Å (6 O)", "Bader_charge_e": 0.62}]}, "end_over_the_start_eV": {"r²SCAN": 0.23, "HSE06": 0.28, "DD-PBE0": 0.28, "HISS": 0.35, "HSE06, relaxed": 0.3}, "barrier_eV": {"r²SCAN": 1.24, "HSE06": 1.34, "DD-PBE0": 1.34, "HISS": 1.4, "HSE06, relaxed": 1.37}, "barrier's_range_across_methods": {"eV": 0.15, "percent_of_their_mean": 12}, "zero-point_change_eV": -0.04, "rates": {"100 °C": {"prefactor_THz": 120.0, "log10_of_the_rate_per_second": {"r²SCAN": -2.7, "HSE06": -4.0, "DD-PBE0": -4.0, "HISS": -4.8, "HSE06, relaxed": -4.4}, "range_in_decades": 2.1, "H's_rate_over_D's": 1.4}, "250 °C": {"prefactor_THz": 120.0, "log10_of_the_rate_per_second": {"r²SCAN": 2.1, "HSE06": 1.2, "DD-PBE0": 1.2, "HISS": 0.6, "HSE06, relaxed": 0.9}, "range_in_decades": 1.5, "H's_rate_over_D's": 1.3}, "400 °C": {"prefactor_THz": 120.0, "log10_of_the_rate_per_second": {"r²SCAN": 4.8, "HSE06": 4.1, "DD-PBE0": 4.1, "HISS": 3.6, "HSE06, relaxed": 3.8}, "range_in_decades": 1.2, "H's_rate_over_D's": 1.3}}}]}, {"charge": "−1", "start": {"hydrogen_is": "H on metal", "hydrogen": [{"nearest_O_Å": 2.532, "its_metals": "Zn at 1.66 Å (3 O), In at 1.82 Å (5 O)", "Bader_charge_e": -0.45}]}, "search": "43 relaxations at neighbouring places, 19 NEBs and 24 saddles", "ionising": "It can give electrons to the conduction band, as it becomes a hydroxyl. In r²SCAN the lowest such way found has its top 1.10 eV over the start. That is only an upper bound, and has no rate, since the band lies well over its true edge at this k-point.", "hops": [{"hop": "H moves among the metals", "saddles_on_the_way": 4, "at_the_highest": "a rearrangement on the way", "H_moves_Å": [3.27], "film's_change": {"furthest_move": "O by 1.49 Å", "move_over_0.5_Å": "4 O, 3 Zn and 1 In", "bonds_broken": "2 In–O and 4 Zn–O", "bonds_made": "3 In–O and 5 Zn–O"}, "saddle": {"its_unstable_mode_moves_most": "H", "hydrogen": [{"nearest_O_Å": 2.361, "its_metals": "In at 1.77 Å (5 O), Zn at 2.22 Å (4 O)", "Bader_charge_e": -0.41}], "atoms_within_3.5_Å_of_the_moving_H_xyz": "H 0.00 0.00 0.00; In -1.53 -0.49 0.74; Zn 1.77 1.27 0.40; O 2.27 -0.55 0.30; Zn 1.61 -1.47 -1.18; O -2.42 0.90 -0.91; O 1.32 2.40 -1.09; O -1.61 1.67 1.90; O 1.00 -0.62 -2.78; O -0.89 -1.79 2.36; Zn 1.91 -1.37 2.04; O -2.23 -2.39 -0.08; Sn -2.06 2.60 0.18; Zn 1.58 1.32 -2.67; O 1.31 2.55 1.82; Zn -1.16 -0.19 -3.27", "imaginary_wavenumber_cm⁻¹": 90}, "end": {"hydrogen_is": "H on metal", "hydrogen": [{"nearest_O_Å": 2.298, "its_metals": "Sn at 1.74 Å (5 O), Zn at 1.89 Å (4 O)", "Bader_charge_e": -0.4}]}, "end_over_the_start_eV": {"r²SCAN": 0.29, "HSE06": 0.33, "DD-PBE0": 0.34, "HISS": 0.41}, "barrier_eV": {"r²SCAN": 0.59, "HSE06": 0.69, "DD-PBE0": 0.7, "HISS": 0.89, "HSE06, relaxed": 0.7}, "barrier's_range_across_methods": {"eV": 0.29, "percent_of_their_mean": 41}, "zero-point_change_eV": -0.08, "other_saddles_that_slow_it": [{"over_r²SCAN's_highest_eV": {"r²SCAN": -0.1, "HSE06": -0.1, "DD-PBE0": -0.1, "HISS": -0.13}, "imaginary_wavenumber_cm⁻¹": 31, "zero-point_change_eV": -0.05, "prefactor_THz": {"100 °C": 6.6, "250 °C": 5.0, "400 °C": 4.3}}, {"over_r²SCAN's_highest_eV": {"r²SCAN": -0.13, "HSE06": -0.15, "DD-PBE0": -0.15, "HISS": -0.2}, "imaginary_wavenumber_cm⁻¹": 66, "zero-point_change_eV": -0.04, "prefactor_THz": {"100 °C": 7.6, "250 °C": 6.3, "400 °C": 5.7}}], "rates": {"100 °C": {"prefactor_THz": 220.0, "log10_of_the_rate_per_second": {"r²SCAN": 5.9, "HSE06": 4.5, "DD-PBE0": 4.4, "HISS": 2.2, "HSE06, relaxed": 4.4}, "range_in_decades": 3.7, "H's_rate_over_D's": 1.1}, "250 °C": {"prefactor_THz": 150.0, "log10_of_the_rate_per_second": {"r²SCAN": 7.7, "HSE06": 6.8, "DD-PBE0": 6.7, "HISS": 5.2, "HSE06, relaxed": 6.7}, "range_in_decades": 2.5, "H's_rate_over_D's": 1.1}, "400 °C": {"prefactor_THz": 120.0, "log10_of_the_rate_per_second": {"r²SCAN": 8.7, "HSE06": 8.0, "DD-PBE0": 7.9, "HISS": 6.8, "HSE06, relaxed": 8.0}, "range_in_decades": 1.9, "H's_rate_over_D's": 1.0}}, "notes": ["At the end, relaxing in HSE06 led to another structure, with a move of 0.7 Å, so that has no value.", "Its rates, and H's over D's (in r²SCAN), count the other saddles given too, while the barrier and the prefactor beside them are those of r²SCAN's highest alone. A height over it is from single points at both saddles, as the search left them, with spin tested only at a narrow gap. Relaxed HSE06 takes HSE06's."]}, {"hop": "H moves among the metals", "saddles_on_the_way": 1, "H_moves_Å": [2.04], "film's_change": {"furthest_move": "O by 1.35 Å", "move_over_0.5_Å": "5 O and 4 Zn", "bonds_broken": "1 In–O and 3 Zn–O", "bonds_made": "2 In–O and 6 Zn–O"}, "saddle": {"its_unstable_mode_moves_most": "H", "hydrogen": [{"nearest_O_Å": 2.374, "its_metals": "Zn at 1.78 Å (3 O), Zn at 2.00 Å (4 O), In at 2.08 Å (5 O)", "Bader_charge_e": -0.45}], "atoms_within_3.5_Å_of_the_moving_H_xyz": "H 0.00 0.00 0.00; Zn 1.54 -0.89 0.05; Zn -0.75 0.33 -1.82; In -0.91 -0.06 1.87; O -0.83 -1.81 -1.29; O -1.95 1.39 0.14; O 1.82 -0.01 1.70; O 2.15 -0.16 -1.62; O -1.86 -1.87 1.21; Zn 1.63 1.85 1.76; O 0.34 2.11 -2.27; O -0.37 1.91 2.47; Zn 2.19 1.85 -1.39; Zn -0.24 -3.20 -0.11; Ga -2.65 -1.92 -0.76; O 1.83 -2.90 0.02; O 1.83 2.92 0.18"}, "end": {"hydrogen_is": "H on metal", "hydrogen": [{"nearest_O_Å": 2.28, "its_metals": "Zn at 1.59 Å (3 O), Zn at 1.78 Å (4 O)", "Bader_charge_e": -0.39}]}, "end_over_the_start_eV": {"r²SCAN": 0.45, "HSE06": 0.55, "DD-PBE0": 0.56, "HISS": 0.68, "HSE06, relaxed": 0.55}, "barrier_eV": {"r²SCAN": 0.85, "HSE06": 0.9, "DD-PBE0": 0.91, "HISS": 0.99, "HSE06, relaxed": 0.9}, "barrier's_range_across_methods": {"eV": 0.14, "percent_of_their_mean": 16}, "notes": ["It has no rates, as the start or the saddle has another imaginary mode, or the saddle none."]}, {"hop": "from H on metal to a hydroxyl", "saddles_on_the_way": 1, "H_moves_Å": [1.26], "film's_change": {"furthest_move": "O by 0.57 Å", "move_over_0.5_Å": "1 O", "bonds_broken": "2 In–O", "bonds_made": "1 In–O and 1 Zn–O"}, "saddle": {"its_unstable_mode_moves_most": "H", "hydrogen": [{"nearest_O_Å": 1.357, "next_O_Å": 2.56, "between_those_O_Å": 2.8, "nearest_O's_metals": "Ga at 1.89 Å (5 O), Zn at 1.95 Å (4 O), Zn at 2.24 Å (6 O)", "its_metals": "Zn at 1.82 Å (3 O), In at 1.98 Å (4 O)", "Bader_charge_e": -0.04}], "atoms_within_3.5_Å_of_the_moving_H_xyz": "H 0.00 0.00 0.00; O -0.54 -0.59 -1.10; Zn 1.82 0.06 0.08; In -0.64 0.80 1.70; Zn 0.19 -2.30 -0.51; O -2.06 -0.92 1.23; Zn -0.56 1.43 -2.07; O 1.82 0.95 -1.65; Ga -2.36 -0.98 -0.79; O -1.56 2.30 -0.31; O 2.17 -1.95 -0.21; O 0.16 -2.97 1.37; O 2.83 1.13 1.33; O 0.02 -0.39 3.35", "imaginary_wavenumber_cm⁻¹": 1236}, "end": {"hydrogen_is": "a hydroxyl", "hydrogen": [{"nearest_O_Å": 1.0, "next_O_Å": 2.53, "between_those_O_Å": 2.74, "nearest_O's_metals": "Ga at 1.92 Å (5 O), Zn at 1.99 Å (4 O), Zn at 2.39 Å (6 O)", "Bader_charge_e": 0.44}], "trapped_electrons": {"of_the_highest_filled_level": "In with 4 O has 14% (and gains 0.58 e), Zn with 3 O has 10% (and gains 0.27 e)", "closest_of_those_metals": "In–Zn at 3.04 Å, against 3.34 in the perfect film"}}, "end_over_the_start_eV": {"r²SCAN": 0.52, "HSE06": 0.54, "DD-PBE0": 0.58, "HISS": 0.83}, "barrier_eV": {"r²SCAN": 0.87, "HSE06": 0.91, "DD-PBE0": 0.93, "HISS": 1.13}, "barrier's_range_across_methods": {"eV": 0.26, "percent_of_their_mean": 28}, "zero-point_change_eV": -0.11, "rates": {"100 °C": {"prefactor_THz": 11000.0, "log10_of_the_rate_per_second": {"HSE06": 3.7, "DD-PBE0": 3.4, "HISS": 0.8}, "range_in_decades": 3.0, "H's_rate_over_D's": 3.4}, "250 °C": {"prefactor_THz": 3700.0, "log10_of_the_rate_per_second": {"HSE06": 6.8, "DD-PBE0": 6.6, "HISS": 4.7}, "range_in_decades": 2.1, "H's_rate_over_D's": 2.2}, "400 °C": {"prefactor_THz": 2400.0, "log10_of_the_rate_per_second": {"HSE06": 8.6, "DD-PBE0": 8.4, "HISS": 6.9}, "range_in_decades": 1.6, "H's_rate_over_D's": 1.8}}, "notes": ["At the saddle, in r²SCAN, the highest filled level lies over the conduction edge or within 0.3 eV of it, so in a larger cell the band may take its electrons.", "At the saddle, relaxing in HSE06 led to another structure, with a move of 0.5 Å, so that has no value.", "At the end, in r²SCAN and HSE06, the highest filled level lies over the conduction edge or within 0.3 eV of it, so in a larger cell the band may take its electrons.", "At the end, relaxing in HSE06 led to another structure, with a move of 0.6 Å, so that has no value.", "Its prefactor is unusually large, as the modes are much softer at the saddle. The harmonic rate may be too high."]}]}], "note_on_the_runs": "A run of rough relaxations has up to four, with the time of all and the steps of the longest.", "run_times": ["rough r²SCAN relaxations of a search, in our DFT code, 17 runs (146 atoms): 168 to 1,767 s each on 4 vCPUs (AMD EPYC, Intel Xeon).", "rough r²SCAN bands, with their saddles and descents, in our DFT code, 46 runs (146 atoms): 120 to 5,190 s each on 4 vCPUs (AMD EPYC, Intel Xeon).", "r²SCAN saddle search and single point, in our DFT code, 7 runs (146 atoms): 149 to 394 s each on 8 vCPUs (AMD EPYC, Intel Xeon).", "single points in HSE06, DD-PBE0, HISS, with the search for lower states, in our DFT code, 12 runs (146 atoms): 36 to 88 s each on one H100.", "HSE06 saddle search and single point, in our DFT code, 6 runs (146 atoms): 26 to 37 s each on one H100.", "r²SCAN relaxation and single point, in our DFT code, 6 runs (146 atoms): 138 to 401 s each on 8 vCPUs (AMD EPYC, Intel Xeon).", "HSE06 relaxation and single point, in our DFT code, 6 runs (146 atoms): 22 to 37 s each on one H100.", "the whole cell's rough r²SCAN force constants, by finite differences, in our DFT code, 10 runs (146 atoms): 127 to 184 s each on one H100.", "single points in r²SCAN, HSE06, DD-PBE0, HISS, with the search for lower states, in our DFT code, 5 runs (146 atoms): 38 to 57 s each on one H100."]}